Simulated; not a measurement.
{"formula": "Sr2PdCu3Sn4", "space_group": "P-4m2", "property": "electric field gradients and quadrupole couplings", "method": {"name": "r²SCAN", "program": "our DFT code", "known_error": "In our tests on 74 crystals, 83 quadrupole couplings of various elements lay typically 10% from the measured ones, and within 25% four times in five, though small ones can be far off."}, "notes": ["The gradients are for atoms at rest. Vzz is the tensor's principal value of largest size. A coupling is the size of eQVzz/h, for the isotope's tabulated quadrupole moment Q (Stone, IAEA, INDC(NDS)-0833, 2021). A site's number counts its element's sites in the structure's order.", "Spin–orbit coupling is left out, which can move the gradients at and beside Sn. In our tests it moved some heavy elements' by next to nothing, and Bi's in Bi₂Se₃ by over half.", "The gradient at Pd is what is left of large parts that cancel. In our repeats of gradients over 0.3 × 10²¹ V/m² that passed our other checks, our DFT code's and VASP's sizes differed by over a quarter at 3 of 36 sites of Pd and 12 of 55 of Pt."], "caution": "Some of these results are doubtful; see the notes after them.", "values": {"sites": {"Sr": {"Vzz_1e21_V_per_m2": 1.09, "asymmetry": 0.62, "isotope": "87Sr", "quadrupole_coupling_size_MHz": 8.06, "highest_NQR_line_MHz": 1.3}, "Pd": {"Vzz_1e21_V_per_m2": 1.98, "asymmetry": 0.0, "isotope": "105Pd", "quadrupole_coupling_size_MHz": 31.5, "highest_NQR_line_MHz": 9.46}, "Cu1": {"Vzz_1e21_V_per_m2": 0.39, "asymmetry": 0.0, "Vzz_axis": "along c", "isotope": "63Cu", "quadrupole_coupling_size_MHz": 2.05, "highest_NQR_line_MHz": 1.02}, "Cu2": {"Vzz_1e21_V_per_m2": -0.41, "asymmetry": 0.47, "Vzz_axis": "along c (towards a neighbouring Sn)", "isotope": "63Cu", "quadrupole_coupling_size_MHz": 2.2, "highest_NQR_line_MHz": 1.14}, "Sn1": {"Vzz_1e21_V_per_m2": -15.9, "asymmetry": 0.0}, "Sn2": {"Vzz_1e21_V_per_m2": -15.4, "asymmetry": 0.0}, "Sn3": {"Vzz_1e21_V_per_m2": 2.29, "asymmetry": 0.12}}}, "structure": {"cell": {"a": 4.573, "c": 10.736}, "sites": [["Sr", "2g", 0, 0.5, 0.2422], ["Pd", "1a", 0, 0, 0], ["Cu", "1b", 0.5, 0.5, 0], ["Cu", "2g", 0, 0.5, 0.6326], ["Sn", "1c", 0.5, 0.5, 0.5], ["Sn", "1d", 0, 0, 0.5], ["Sn", "2g", 0, 0.5, 0.8759]], "relaxed_in": "r²SCAN", "starting_structure": "a calculated one from the Alexandria database"}, "ground_state": {"method": "r²SCAN", "program": "our DFT code", "energy_above_hull_meV_per_atom": 31, "magnetic_order": "none"}, "notes_on_the_results": {"notes": ["At Cu1, a coarser mesh of k-points changes the gradient by 7%.", "By Löwdin's projections, Cu1's d orbitals hold 9.74 electrons, and dxy + dx²−y² − (dxz + dyz)/2 − dz² is −0.01, with z along the axis of Vzz; Cu2's d orbitals hold 9.74 electrons, and dxy + dx²−y² − (dxz + dyz)/2 − dz² is −0.01, with z along the axis of Vzz. These counts move charge from anions to cations, so they compare only between sites with like neighbours, and to about 0.03 electron. A positive imbalance makes Vzz more positive, but uneven p orbitals, which aren't counted, often outweigh it.", "At Sr, Pd, Sn1, Sn2 and Sn3, a coarser mesh of k-points may change the gradient by up to a quarter, or by 0.04 × 10²¹ V/m² where it is small."]}, "run_times": {"this_property": ["Our DFT code, r²SCAN single point with electric field gradients (10 atoms, 1,690 k-points): 32 s on 16 vCPUs (AMD EPYC).", "Our DFT code, r²SCAN single point with electric field gradients (10 atoms, 784 k-points): 64 s on 4 vCPUs (AMD EPYC).", "Our DFT code, r²SCAN single point (10 atoms, 384 k-points): 52 s on 4 vCPUs (AMD EPYC).", "Together these used 16 vCPU-minutes."]}}